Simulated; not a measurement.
{"material": "amorphous Hf₀.₉Si₀.₁O₂ on monolayer WSe₂", "family": "amorphous insulators on monolayer channels", "design": {"channel": "WSe2", "host": "Hf", "guest": "Si", "share": 0.1, "nitrogen": 0}, "what": "one periodic stack of amorphous Hf₀.₉Si₀.₁O₂ and monolayer WSe₂, with two interfaces", "formula": "Hf36W12H8O84Se24Si4", "method": "A stack is periodic, with one perfect trigonal prismatic sheet of 12 formula units between the two faces of a film of the insulator. The film was melted and quenched alone by the learned potential PET-MAD, with every mass set to 25 u, and four hydrogens on each face, which extra anions balance (two H₂O in an oxide). Restraints kept it within 21 Å, the anions apart, and each hydrogen on an anion near its face. That potential, with D3's dispersion, laid the sheet on the film and set the stack's height. Then r²SCAN+rVV10 relaxed its atoms for up to about eight steps at Γ, and r²SCAN at one other k-point lined up the sheet and the film's middle by the potentials at their atoms. The insulator's edges are medians over 6 cells of the glass alone, which PET-MAD quenched and r²SCAN relaxed. They are from PBE0 with 1/ε∞ of exact exchange, in one snapshot of PET-MAD's zero-point and 300 K vibrations. The sheet is cut from the 2H crystal, as r²SCAN+rVV10 relaxes that. Its edges are the free sheet's in HSE06, each moved as spin–orbit coupling moves r²SCAN's. The code is our DFT code, but for the crystal, the spin–orbit shifts and the glass's ε∞, which are VASP's.", "check_against_measurements": {"summary": "This method failed its check, against 20 barriers for holes by photoemission on MoS₂ and WS₂ of one or more layers. A change of insulator was 1.31 eV off (root mean square), where 0.5 was allowed and predicting no change gives 1.28. The values were 1.0 eV off, and the worst, one each of TiO₂ and ZnO, 2.5 eV. Three changes of channel on silica were 0.95 eV off, against 0.57. Six conduction edges by internal photoemission were from 0.4 eV too low to 1.4 eV too high. These figures are from before hydrogen was tethered to the anions in the melt. The channel's gap, which the barrier for electrons subtracts, is unchecked, as are the density, the permittivity and the bonds.", "properties": {}}, "caveats": ["The barriers rest on the dipoles of the film's faces, which the potential and the assumed amount of hydrogen set, and the standard errors leave that out. The potential feels no long-range field, and nothing keeps a film unpolarised. So a stack's barriers are for the film's middle, between faces whose own can differ by 2 eV. An insulator that is grown on a sheet may meet it quite differently, and its screening of the sheet's gap isn't included.", "A stack has a gap if r²SCAN gives it over 0.3 eV at its one k-point. The others are averaged in, and the mean is unsound if they are the majority.", "By our own rule, a cell is partly crystallised if its cations' strongest Bragg peak is over half a perfect crystal's. Glassy ones have 0.15 to 0.4 of it, and some lie between.", "The hybrid's gaps of these glasses can miss those of real films by about 2 eV either way. Silica's is 9.9 eV against a measured 8.9 (Afanas'ev and Stesmans, 2000).", "The quick quench leaves defects in some films, such as molecules of water, or silicon with under four anions."], "this_stack": {"electron_barrier_ev": 1.67, "hole_barrier_ev": 3.046, "r2scan_gap_at_one_k_point_ev": 2.308}, "mean_of_all_stacks": {"electron_barrier_ev": 1.733, "hole_barrier_ev": 2.984, "percent_with_a_gap": 100.0}, "partly_crystallised": false, "strongest_bragg_peak_of_the_cations": 0.333, "closest_pair_across_without_hydrogen": {"atoms": "Se–O", "angstrom": 3.09}, "hydrogens_on_no_anion": 0, "quench_ps": 13.8, "structure_from_learned_potential": {"lattice_angstrom": [[11.424, 0.0, 0.0], [-5.712, 9.894, 0.0], [0.0, 0.0, 26.531]], "sites_fractional": [["W", 0.1729, 0.6783, 0.0608], ["Se", 0.8393, 0.3441, 0.9991], ["Se", 0.84, 0.344, 0.1241], ["W", 0.338, 0.0095, 0.0616], ["Se", 0.0052, 0.6767, 0.9983], ["Se", 0.0065, 0.678, 0.1238], ["W", 0.1734, 0.1768, 0.0607], ["Se", 0.8387, 0.843, 0.9982], ["Se", 0.8391, 0.8437, 0.124], ["W", 0.3398, 0.5115, 0.0609], ["Se", 0.0055, 0.1771, 0.9985], ["Se", 0.0054, 0.1759, 0.1222], ["W", 0.5059, 0.8438, 0.0613], ["Se", 0.173, 0.5111, 0.9981], ["Se", 0.1733, 0.5123, 0.123], ["W", 0.5056, 0.3446, 0.0617], ["Se", 0.1725, 0.0099, 0.9984], ["Se", 0.1717, 0.0105, 0.124], ["W", 0.6727, 0.6773, 0.0613], ["Se", 0.34, 0.3444, 0.9984], ["Se", 0.3381, 0.3441, 0.1237], ["W", 0.8373, 0.0084, 0.0609], ["Se", 0.5067, 0.6777, 0.9983], ["Se", 0.5057, 0.6772, 0.1239], ["W", 0.6729, 0.1773, 0.0616], ["Se", 0.3399, 0.8445, 0.9985], ["Se", 0.3389, 0.8434, 0.1241], ["W", 0.8393, 0.5107, 0.0616], ["Se", 0.5049, 0.1772, 0.9999], ["Se", 0.5055, 0.177, 0.1242], ["W", 0.0054, 0.8436, 0.0611], ["Se", 0.6724, 0.51, 0.9989], ["Se", 0.6725, 0.5108, 0.1244], ["W", 0.0062, 0.3452, 0.0609], ["Se", 0.672, 0.0109, 0.9987], ["Se", 0.6723, 0.0103, 0.124], ["Hf", 0.5838, 0.6356, 0.4546], ["O", 0.8958, 0.2907, 0.3117], ["O", 0.7457, 0.2127, 0.417], ["O", 0.984, 0.1091, 0.6289], ["O", 0.3893, 0.4936, 0.4512], ["O", 0.8671, 0.6138, 0.3667], ["O", 0.47, 0.5584, 0.7456], ["Hf", 0.9332, 0.2512, 0.3888], ["Hf", 0.4141, 0.09, 0.5204], ["O", 0.0776, 0.1201, 0.7614], ["Hf", 0.937, 0.5255, 0.6071], ["Hf", 0.7447, 0.2166, 0.8334], ["Hf", 0.1409, 0.1632, 0.6791], ["O", 0.305, 0.5583, 0.3048], ["O", 0.315, 0.6311, 0.6593], ["O", 0.5069, 0.7933, 0.7752], ["O", 0.9808, 0.565, 0.6849], ["O", 0.2207, 0.2641, 0.4181], ["O", 0.0788, 0.5877, 0.299], ["Hf", 0.638, 0.4167, 0.5139], ["Si", 0.2356, 0.1275, 0.4241], ["O", 0.6295, 0.2459, 0.554], ["O", 0.2028, 0.6081, 0.4219], ["O", 0.3395, 0.4563, 0.5632], ["Hf", 0.9518, 0.1976, 0.7656], ["O", 0.7717, 0.3722, 0.6399], ["O", 0.643, 0.172, 0.6999], ["O", 0.5558, 0.0939, 0.7927], ["Hf", 0.8034, 0.9374, 0.6575], ["O", 0.9569, 0.4561, 0.3954], ["O", 0.7575, 0.779, 0.4116], ["O", 0.0329, 0.7051, 0.441], ["Hf", 0.0437, 0.5247, 0.4744], ["O", 0.5967, 0.8837, 0.6746], ["O", 0.2332, 0.7552, 0.6033], ["O", 0.1663, 0.4884, 0.5192], ["O", 0.086, 0.8331, 0.3455], ["O", 0.3303, 0.8495, 0.2694], ["Hf", 0.7411, 0.2112, 0.4982], ["Hf", 0.528, 0.1138, 0.4037], ["O", 0.4526, 0.3089, 0.5514], ["O", 0.5442, 0.3317, 0.718], ["O", 0.4728, 0.7719, 0.5837], ["Hf", 0.321, 0.4662, 0.3757], ["O", 0.4205, 0.4025, 0.339], ["O", 0.3836, 0.5845, 0.8366], ["Si", 0.404, 0.3781, 0.5942], ["Hf", 0.279, 0.5943, 0.5833], ["Hf", 0.4129, 0.8459, 0.6506], ["O", 0.7655, 0.8486, 0.5792], ["O", 0.8168, 0.0553, 0.7137], ["O", 0.4678, 0.026, 0.6122], ["O", 0.568, 0.234, 0.4665], ["Hf", 0.6581, 0.171, 0.6216], ["O", 0.2486, 0.5847, 0.7562], ["O", 0.3056, 0.151, 0.4785], ["O", 0.5527, 0.7886, 0.4789], ["Si", 0.1959, 0.7812, 0.5467], ["O", 0.4897, 0.0741, 0.3235], ["O", 0.8541, 0.0573, 0.3724], ["O", 0.5701, 0.3481, 0.252], ["O", 0.8234, 0.4244, 0.4785], ["O", 0.9211, 0.8166, 0.7761], ["O", 0.7438, 0.0582, 0.6041], ["O", 0.1184, 0.8166, 0.7252], ["O", 0.2321, 0.9338, 0.5403], ["O", 0.5616, 0.9519, 0.4018], ["O", 0.2667, 0.0987, 0.7104], ["Hf", 0.2088, 0.3499, 0.4901], ["O", 0.303, 0.8072, 0.3658], ["O", 0.1319, 0.3214, 0.7042], ["O", 0.2898, 0.7456, 0.5096], ["O", 0.6569, 0.5049, 0.4425], ["O", 0.0856, 0.9945, 0.4211], ["O", 0.7688, 0.5626, 0.7257], ["O", 0.0462, 0.6411, 0.5389], ["O", 0.2994, 0.2752, 0.6341], ["O", 0.1088, 0.2003, 0.5341], ["Hf", 0.9418, 0.1732, 0.5648], ["O", 0.7757, 0.522, 0.5638], ["O", 0.6074, 0.3044, 0.3635], ["Hf", 0.1224, 0.9681, 0.7612], ["Hf", 0.6128, 0.9753, 0.7465], ["Hf", 0.0984, 0.4309, 0.2879], ["O", 0.0873, 0.3461, 0.2246], ["Hf", 0.7313, 0.6613, 0.5948], ["Hf", 0.956, 0.8042, 0.4046], ["Hf", 0.7656, 0.4383, 0.4025], ["O", 0.8105, 0.0729, 0.5083], ["O", 0.5427, 0.4963, 0.6253], ["Hf", 0.632, 0.9019, 0.5428], ["Hf", 0.3843, 0.794, 0.4406], ["O", 0.4699, 0.687, 0.3859], ["Hf", 0.0832, 0.6513, 0.3681], ["O", 0.6017, 0.8603, 0.3064], ["O", 0.1221, 0.3577, 0.3538], ["O", 0.3367, 0.1149, 0.3798], ["O", 0.7489, 0.3614, 0.7934], ["O", 0.9179, 0.6985, 0.6215], ["Hf", 0.4018, 0.7584, 0.312], ["Hf", 0.1286, 0.4959, 0.6973], ["O", 0.7617, 0.0642, 0.7998], ["Hf", 0.4598, 0.2675, 0.3105], ["Hf", 0.2719, 0.9506, 0.3141], ["Hf", 0.582, 0.5189, 0.7034], ["Hf", 0.9359, 0.7332, 0.6977], ["O", 0.0888, 0.475, 0.6175], ["Hf", 0.4522, 0.1283, 0.7373], ["O", 0.3842, 0.9726, 0.4517], ["O", 0.9452, 0.2855, 0.8287], ["Hf", 0.6816, 0.8893, 0.3741], ["O", 0.9845, 0.9373, 0.6874], ["O", 0.8855, 0.3118, 0.5548], ["O", 0.567, 0.0256, 0.5164], ["O", 0.6205, 0.5985, 0.5252], ["O", 0.9353, 0.347, 0.7278], ["Hf", 0.7822, 0.3867, 0.7204], ["Si", 0.3998, 0.6328, 0.7774], ["O", 0.3023, 0.0425, 0.8005], ["O", 0.2959, 0.1105, 0.2797], ["O", 0.0245, 0.3223, 0.4568], ["O", 0.7271, 0.7221, 0.6694], ["O", 0.6816, 0.2002, 0.9032], ["O", 0.4185, 0.9442, 0.714], ["H", 0.5428, 0.0535, 0.3008], ["H", 0.0696, 0.2837, 0.1975], ["H", 0.845, 0.2126, 0.2907], ["H", 0.5822, 0.3619, 0.2164], ["H", 0.8799, 0.7493, 0.8019], ["H", 0.3393, 0.0015, 0.8221], ["H", 0.6052, 0.203, 0.9168], ["H", 0.2931, 0.5149, 0.8444]]}, "structure_after_r2scan": {"lattice_angstrom": [[11.424, 0.0, 0.0], [-5.712, 9.894, 0.0], [0.0, 0.0, 26.531]], "sites_fractional": [["W", 0.1827, 0.6788, 0.0642], ["Se", 0.8491, 0.345, 0.0018], ["Se", 0.8496, 0.3445, 0.1281], ["W", 0.3476, 0.01, 0.0649], ["Se", 0.0144, 0.6774, 0.0017], ["Se", 0.0162, 0.6785, 0.1275], ["W", 0.1834, 0.1777, 0.0642], ["Se", 0.8478, 0.8435, 0.0014], ["Se", 0.8484, 0.8444, 0.1276], ["W", 0.3486, 0.5112, 0.0644], ["Se", 0.0152, 0.1777, 0.0016], ["Se", 0.0146, 0.1758, 0.1256], ["W", 0.5153, 0.845, 0.0646], ["Se", 0.1823, 0.5116, 0.0012], ["Se", 0.1831, 0.5135, 0.1269], ["W", 0.5146, 0.345, 0.0653], ["Se", 0.182, 0.0105, 0.0015], ["Se", 0.1817, 0.0109, 0.1278], ["W", 0.6821, 0.6778, 0.0648], ["Se", 0.3494, 0.3449, 0.0015], ["Se", 0.3475, 0.3446, 0.128], ["W", 0.8466, 0.0092, 0.0641], ["Se", 0.5157, 0.6782, 0.0017], ["Se", 0.5149, 0.6778, 0.1276], ["W", 0.683, 0.1782, 0.0649], ["Se", 0.3493, 0.8452, 0.0014], ["Se", 0.3485, 0.8441, 0.1278], ["W", 0.8488, 0.5106, 0.0651], ["Se", 0.5146, 0.1782, 0.0031], ["Se", 0.515, 0.1772, 0.1279], ["W", 0.015, 0.8447, 0.0646], ["Se", 0.6818, 0.5105, 0.0022], ["Se", 0.6822, 0.5113, 0.1279], ["W", 0.0158, 0.3459, 0.0645], ["Se", 0.6814, 0.0116, 0.0014], ["Se", 0.6818, 0.0109, 0.1277], ["Hf", 0.5804, 0.6334, 0.4541], ["O", 0.8912, 0.2935, 0.3117], ["O", 0.7413, 0.2101, 0.4167], ["O", 0.9806, 0.1152, 0.6283], ["O", 0.3857, 0.4934, 0.4498], ["O", 0.8621, 0.6129, 0.3647], ["O", 0.469, 0.5577, 0.744], ["Hf", 0.9274, 0.2484, 0.3874], ["Hf", 0.4098, 0.086, 0.5211], ["O", 0.0714, 0.1144, 0.7597], ["Hf", 0.9361, 0.5233, 0.6046], ["Hf", 0.7425, 0.2155, 0.8327], ["Hf", 0.1366, 0.1592, 0.6785], ["O", 0.3017, 0.5533, 0.3039], ["O", 0.3124, 0.6306, 0.6566], ["O", 0.5043, 0.7932, 0.7705], ["O", 0.9831, 0.5656, 0.6819], ["O", 0.2197, 0.2619, 0.4159], ["O", 0.0807, 0.5896, 0.3006], ["Hf", 0.6354, 0.4153, 0.513], ["Si", 0.2326, 0.1245, 0.4239], ["O", 0.6324, 0.2464, 0.5536], ["O", 0.1941, 0.6106, 0.4241], ["O", 0.3412, 0.4563, 0.563], ["Hf", 0.9498, 0.1973, 0.7644], ["O", 0.7753, 0.3661, 0.6378], ["O", 0.64, 0.172, 0.7], ["O", 0.5517, 0.0923, 0.7922], ["Hf", 0.8038, 0.9407, 0.6554], ["O", 0.9513, 0.4534, 0.3959], ["O", 0.7495, 0.7749, 0.4102], ["O", 0.0201, 0.7033, 0.4406], ["Hf", 0.0316, 0.5092, 0.4754], ["O", 0.5949, 0.8927, 0.6704], ["O", 0.2237, 0.7501, 0.6028], ["O", 0.1709, 0.4876, 0.5162], ["O", 0.0817, 0.8316, 0.3455], ["O", 0.3248, 0.8463, 0.2691], ["Hf", 0.7378, 0.2113, 0.4967], ["Hf", 0.5217, 0.1111, 0.404], ["O", 0.4513, 0.3057, 0.5517], ["O", 0.5438, 0.3319, 0.7154], ["O", 0.4709, 0.7755, 0.5822], ["Hf", 0.3171, 0.4613, 0.374], ["O", 0.4186, 0.3998, 0.3379], ["O", 0.384, 0.5881, 0.834], ["Si", 0.4028, 0.3759, 0.5942], ["Hf", 0.2794, 0.5941, 0.5802], ["Hf", 0.406, 0.8435, 0.6489], ["O", 0.7611, 0.8498, 0.5783], ["O", 0.8141, 0.0532, 0.7126], ["O", 0.4559, 0.0238, 0.6077], ["O", 0.5604, 0.2294, 0.4666], ["Hf", 0.6459, 0.1664, 0.6224], ["O", 0.2468, 0.5834, 0.7533], ["O", 0.3009, 0.1518, 0.4788], ["O", 0.5536, 0.7901, 0.4782], ["Si", 0.1918, 0.7788, 0.5457], ["O", 0.485, 0.0712, 0.3232], ["O", 0.8462, 0.0543, 0.3713], ["O", 0.5691, 0.347, 0.252], ["O", 0.8124, 0.4231, 0.4758], ["O", 0.9188, 0.8156, 0.7726], ["O", 0.7456, 0.0727, 0.6024], ["O", 0.1192, 0.8202, 0.7235], ["O", 0.2248, 0.9299, 0.5385], ["O", 0.5568, 0.9511, 0.402], ["O", 0.2633, 0.0973, 0.7111], ["Hf", 0.2083, 0.3447, 0.4883], ["O", 0.2988, 0.8061, 0.3658], ["O", 0.1292, 0.3182, 0.7038], ["O", 0.294, 0.7475, 0.5116], ["O", 0.6471, 0.4996, 0.4407], ["O", 0.0817, 0.9932, 0.4207], ["O", 0.7701, 0.5628, 0.7231], ["O", 0.0447, 0.6369, 0.5366], ["O", 0.2966, 0.2723, 0.6336], ["O", 0.1059, 0.2039, 0.5354], ["Hf", 0.947, 0.1932, 0.5658], ["O", 0.7722, 0.5193, 0.5634], ["O", 0.603, 0.3009, 0.3629], ["Hf", 0.1225, 0.9675, 0.7623], ["Hf", 0.6114, 0.9781, 0.7443], ["Hf", 0.0954, 0.4306, 0.2877], ["O", 0.0819, 0.3448, 0.2247], ["Hf", 0.7305, 0.6623, 0.5936], ["Hf", 0.9497, 0.8033, 0.4034], ["Hf", 0.7604, 0.4391, 0.4006], ["O", 0.8142, 0.0822, 0.5104], ["O", 0.5421, 0.4944, 0.6244], ["Hf", 0.6315, 0.9051, 0.5417], ["Hf", 0.3795, 0.7922, 0.4409], ["O", 0.4612, 0.686, 0.3852], ["Hf", 0.0786, 0.6506, 0.3696], ["O", 0.5933, 0.8591, 0.3064], ["O", 0.1172, 0.3555, 0.353], ["O", 0.3334, 0.1114, 0.38], ["O", 0.7473, 0.3588, 0.7912], ["O", 0.9165, 0.6982, 0.6193], ["Hf", 0.3939, 0.7533, 0.3117], ["Hf", 0.1258, 0.4923, 0.6949], ["O", 0.7584, 0.0643, 0.7981], ["Hf", 0.4576, 0.2643, 0.3093], ["Hf", 0.2664, 0.9472, 0.3134], ["Hf", 0.5831, 0.5204, 0.7022], ["Hf", 0.9377, 0.7351, 0.6954], ["O", 0.0865, 0.4645, 0.6149], ["Hf", 0.4494, 0.1295, 0.7376], ["O", 0.3765, 0.9688, 0.4516], ["O", 0.9432, 0.2846, 0.8271], ["Hf", 0.6731, 0.8863, 0.3737], ["O", 0.9821, 0.9373, 0.6832], ["O", 0.9007, 0.3378, 0.545], ["O", 0.5645, 0.025, 0.5142], ["O", 0.62, 0.5981, 0.5241], ["O", 0.9334, 0.3459, 0.7258], ["Hf", 0.7814, 0.3862, 0.7188], ["Si", 0.398, 0.6326, 0.7747], ["O", 0.3008, 0.0439, 0.8015], ["O", 0.2916, 0.1083, 0.2799], ["O", 0.025, 0.3179, 0.4542], ["O", 0.7248, 0.7225, 0.6673], ["O", 0.6847, 0.2003, 0.9031], ["O", 0.4164, 0.9488, 0.7112], ["H", 0.5358, 0.0475, 0.3005], ["H", 0.0679, 0.2762, 0.2005], ["H", 0.8332, 0.222, 0.2891], ["H", 0.624, 0.4081, 0.2261], ["H", 0.8711, 0.748, 0.7979], ["H", 0.3424, 0.0107, 0.8248], ["H", 0.6133, 0.2059, 0.9198], ["H", 0.2926, 0.5275, 0.8444]]}, "definitions": "The barrier for holes is the channel's valence edge less the insulator's, and that for electrons is the insulator's conduction edge less the channel's. By our own rule, the glass's valence edge passes over one filled level for every 20 anions, which in oxides usually puts it 0.2 to 0.7 eV under the highest, and with nitrogen can put it further. Its conduction edge passes over up to as many empty levels that are spread over fewer than ten atoms.", "run_times": ["r²SCAN and HSE06 on the channel in our DFT code, 2 runs (3 to 12 atoms): 24 to 45 s each on 16 vCPUs (AMD EPYC, Intel Xeon).", "melt, quench and vibrations of the glass with PET-MAD, 6 runs (99 atoms): 1,576 to 2,757 s each on 4 vCPUs (AMD EPYC).", "r²SCAN relaxation of the glass in our DFT code, 6 runs (99 atoms): 158 to 299 s each on 16 vCPUs (AMD EPYC, Intel Xeon).", "levels of the glass in our DFT code, once with HSE06 and twice with dielectric-dependent PBE0, 6 runs (99 atoms): 419 to 753 s each on 16 vCPUs (AMD EPYC, Intel Xeon).", "melt and quench of the film with PET-MAD, 16 runs (132 atoms): 830 to 1,833 s each on 4 vCPUs (AMD EPYC, Intel Xeon).", "relaxation of the sheet on the film with PET-MAD and D3, 16 runs (168 atoms): 453 to 750 s each on 4 vCPUs (AMD EPYC).", "r²SCAN+rVV10 relaxation of the stack in our DFT code, 16 runs (168 atoms): 106 to 596 s each on 16 vCPUs (AMD EPYC, Intel Xeon)."]}